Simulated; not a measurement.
{"formula": "AlPTe4", "space_group": "P-42c", "property": "refractive index and optical absorption", "method": {"name": "r²SCAN+rVV10 by independent particles, moved to HSE06's gap, without excitons, local fields, phonons or spin–orbit coupling", "program": "dft", "known_error": "In our tests on 54 crystals with direct gaps over 1.2 eV, it missed the refractive index measured below the gap by 3% on average, while Abbe numbers were about a quarter too high, and absorption near the edge was often only half the measured."}, "notes": ["Local fields would lower the index and the absorption most for light polarised perpendicular to its chains. If p, d or f levels of Te form a band edge, spin–orbit coupling mixes them, which can brighten a weak or forbidden transition, though not one that parity forbids, and can shrink the spread between polarisations.", "The onsets share the error of HSE06's gap. In our tests on 150 semiconductors to which it gave 1 to 4 eV, HSE06 missed the measured gap by 0.3 eV on average, and was up to about 1 eV too narrow in ionic ones.", "The remaining notes are on the crystal's structure and ground state.", "Without spin–orbit coupling, a narrow gap in r²SCAN+rVV10 of a compound of Sb, Te, Hg or Tl can be too wide as well as too narrow."], "caution": "Some of these results are doubtful; see the notes after them.", "values": {"refractive_index_at_long_wavelengths": 3.11, "electronic_permittivity": 9.65, "refractive_index_at_589_nm": 4.28, "refractive_index_at_589_nm_by_polarisation": {"across c": 4.2, "along c": 4.44}, "birefringence_at_long_wavelengths": 0.051, "birefringence_at_589_nm": 0.244, "abbe_number": null, "onset_of_direct_absorption_at_1_per_μm_eV": 1.83, "onset_above_band_gap_eV": 0.8, "onset_of_direct_absorption_at_10_per_μm_eV": 2.01, "direct_absorption_at_589_nm_per_μm": 11, "efficiency_of_an_ideal_solar_cell_0.5_μm_thick_by_direct_absorption_percent": 14.8}, "structure": {"cell": {"a": 6.741, "c": 9.166}, "sites": [["Al", "2a", 0, 0, 0.25], ["P", "2b", 0.5, 0, 0.25], ["Te", "8n", 0.1922, 0.2603, 0.5922]], "relaxed_in": "r²SCAN+rVV10", "starting_structure": "a guess, made by putting other elements into another crystal's structure, and relaxing or resizing it with learned potentials"}, "ground_state": {"method": "r²SCAN+rVV10", "program": "dft", "energy_above_hull_meV_per_atom": 109, "magnetic_order": "none"}, "notes_on_the_results": {"notes": ["Every transition is moved up by 0.38 eV, which makes the least direct gap 1.04 eV, as in HSE06. That is also its band gap.", "The transition across r²SCAN+rVV10's least direct gap, at Γ, is forbidden or nearly so: its Kane energy 2|p|²/m is under 0.01 eV. The first transition at that point whose mean Kane energy is 1 eV or more lies 1.26 eV higher.", "Direct absorption that is under 1 per μm, but can still matter in a thick piece, begins at the least direct gap of 1.04 eV.", "Some polarisation reaches 1 per μm at 1.74 eV, and at 1.90 eV all of them do, a spread of 0.16 eV. By axis, it is first reached at 1.90 eV across c and 1.74 eV along c.", "Up to 8 eV, the mean ε₂, smoothed by 0.1 eV, has peaks of 12 at 2.3 eV, 16 at 3.5 eV and 9.6 at 5.4 eV.", "Light of 589 nm lies above the direct gap, so the index there is the real part of a complex one, which we haven't tested and which can change fast with the wavelength. The mean index doesn't rise from 656 nm to 486, where it is 3.96 and 3.29, so it has no Abbe number.", "Sunlight (AM1.5G) offers 46.3 mA/cm² above the band gap of 1.04 eV, of which a film 500 nm thick on a mirror, with no reflection at its front, absorbs 22.2. With only the radiative loss of a perfect absorber with that gap, a film's efficiency would be 14.8%.", "Spin–orbit coupling, which is left out, narrows the least direct gap by 0.05 eV, and may move the onsets by as much.", "The remaining notes are on the crystal's structure and ground state.", "Learned potentials relaxed some other structures of this formula and put them higher, and DFT didn't calculate them, so one may still be lower."]}, "run_times": {"this_property": ["HSE06 single point with band energies (12 atoms, 32 k-points, bands at 1 k-point): 21 s on 16 vCPUs (AMD EPYC).", "r²SCAN+rVV10 single point with independent-particle optics (12 atoms, 96 k-points, 48-point k-mesh for the optics, 144 bands, k·p interpolation between the k-points): 76 s on 4 vCPUs (AMD EPYC).", "r²SCAN+rVV10 single point with independent-particle optics (12 atoms, 96 k-points, 1 k-point for the optics, 21 empty bands): 46 s on 4 vCPUs (AMD EPYC).", "Together these used 14 vCPU-minutes."]}}